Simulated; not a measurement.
{"formula": "BaCaMgAsP", "space_group": "Cmc2_1", "property": "point defect", "of": {"defect": "Al on Mg's site"}, "method": {"name": "r²SCAN+rVV10 supercell at one k-point, searched from several starting structures in PBEsol, corrected for its size, and set against HSE06's band edges", "program": "VASP 6.6.1, with our DFT code for the band edges and the permittivity, and pydefect 0.10.1 for the correction"}, "notes": ["Charges from +1 to −1 were calculated, in a supercell of 50 atoms whose images lie 11.3 Å apart. There, at one mean-value k-point, away from Γ, VASP relaxed ten defect structures with PBEsol, and then, with r²SCAN+rVV10, the best at each charge that the defect held. A relaxation stops, often at its first step in the second functional, once it is predicted to gain under 4 meV more in the first or 8 meV in the second, and that gain is counted. One that runs out of steps may have up to 50 meV left. The size correction (after Kumagai and Oba) uses a static permittivity of 14.7 to 17.4 by axis.", "Only the nearest neighbours are listed, so longer bonds may be left out."], "caution": "Some of these results are doubtful; see the notes after them.", "structure": {"cell": {"a": 4.394, "b": 17.381, "c": 7.118}, "sites": [["Ba", "4a", 0, 0.2018, 0], ["Ca", "4a", 0, 0.0287, 0.309], ["Mg", "4a", 0, 0.4066, 0.1412], ["As", "4a", 0, 0.4443, 0.5171], ["P", "4a", 0, 0.1613, 0.5511]], "relaxed_in": "r²SCAN+rVV10", "starting_structure": "a calculated one from the Open Quantum Materials Database"}, "values": {"host_band_gap_eV": 1.31, "stable_charges": [1, 0], "further_charges_may_be_stable": true, "transition_levels": [{"charges": "+1/0", "above_valence_band_eV": 1.29, "below_conduction_band_eV": 0.02, "kind": "shallow donor"}], "formation_energy_with_fermi_level_at_valence_band_top_eV": {"+1": -0.83, "0": 0.47}, "formation_energy_with_fermi_level_in_mid_gap_eV": -0.17, "growth_for_these_energies": {"favours_the_defect": "most", "chemical_potentials_from_elements_at_0_K_eV": {"Al": -0.12, "Mg": -0.57}, "in_equilibrium_with": ["solid BaCaMgAs₂ from OQMD", "solid BaCaMgP₂ from OQMD", "solid BaAl₄ from the Materials Project", "solid Ba₃AlAs₃ from the Materials Project", "solid Ba₃Al₂P₄ from the Materials Project", "solid Ca₃AlP₃ (structure by analogy)"]}}, "ground_state": {"method": "r²SCAN+rVV10", "program": "our DFT code", "energy_above_hull_meV_per_atom": 4, "magnetic_order": "none"}, "notes_on_the_results": {"notes": ["Aligned by the mean electrostatic potential, HSE06's valence-band top lies 0.21 eV below r²SCAN+rVV10's, and its conduction-band bottom 0.11 eV above r²SCAN+rVV10's, whose gap is 1.00 eV with the supercell's settings. Unless it is said below, a deep level stays put while those edges move, so its depth changes by that edge's shift.", "The level (+1/0) is shallow: no deeper state of its electron was found by a search that began in PBEsol, and a hydrogen-like model with a calculated band mass of 0.36 free-electron masses binds it by roughly 0.019 eV.", "At a charge of +1, it has 2 P at 2.43 Å and 2 As at 2.60 Å, where Mg had 2 P at 2.57 Å and 2 As at 2.75 Å.", "These energies put the crystal 4 meV per atom above its competing phases of other formulas, which is within the functional's error, so it is taken as level with them, which narrows the chemical potentials' range or fixes them.", "At a charge of −1 the extra electrons spread widely from each of the search's usual starting structures that settled in PBEsol, whose conduction band lies too low. So four distorted starting structures were relaxed again at a k-point where that band lies 0.25 eV higher. None gave a settled structure with those electrons localised in the gap. A DX centre isn't ruled out.", "With the Fermi level less than 0.83 eV above the valence-band top its energy is below zero, so it would form until it had pushed the Fermi level back.", "The remaining notes are on the crystal's structure and ground state.", "At its size, the gap in r²SCAN+rVV10 is typically 20 to 40% too narrow, by our tests, and can be under half the real one."], "on_the_method": {"known_error": "Twenty donors' levels were 0.15 eV from measured ones on average, but the seven deeper than 0.1 eV were 0.4 off and the worst 1.4; formation energies were 0.5 eV off for Schottky and Frenkel pairs, nearly all in halides, and a like calculation of neutral oxygen vacancies was 0.8 eV off."}}, "run_times": {"this_property": ["Our DFT code, r²SCAN single point, 2 runs (10 atoms): 15 s (40 k-points) and 27 s (162 k-points) on 4 vCPUs (AMD EPYC).", "Our DFT code, r²SCAN single point with band energies, 2 runs (10 atoms, 40 k-points): 12 s (bands at 8 k-points) and 29 s (bands at 63 k-points) on 4 vCPUs (AMD EPYC).", "Our DFT code, HSE06 single point with band energies (10 atoms, 48 k-points, bands at 2 k-points): 2.2 min on 16 vCPUs (Intel Xeon).", "Our DFT code, r²SCAN single point with band energies (10 atoms, 80 k-points, bands at 4 k-points): 15 s on 4 vCPUs (Intel Xeon).", "Our DFT code, r²SCAN DFPT Γ-point phonons, permittivity and Born charges with their ground state (10 atoms, 120 k-points, further k-points of its own for the field's response): 2.9 min on 16 vCPUs (Intel Xeon).", "pydefect, finite-size charge corrections, 9 runs: 2 to 3 s each on 4 vCPUs, summing to 21 s.", "Its runs, timed or not, include those on the perfect crystal, and any on an element, but not those behind its hull of competing phases."]}}